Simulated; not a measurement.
{"formula": "SrRh2Cu4", "space_group": "I4/mmm", "property": "electric field gradients and quadrupole couplings", "method": {"name": "r²SCAN", "program": "dft", "known_error": "In our tests on 74 crystals, none a known magnet or with a U, 83 quadrupole couplings lay typically 10% from the measured ones, but small ones can be far off, and in four salts with nearly degenerate d orbitals Fe's Mössbauer splittings were mostly 1.6 to 3 times too large."}, "notes": ["The gradients are for atoms at rest. Vzz is the tensor's principal value of largest size. A coupling is the size of eQVzz/h, for the isotope's tabulated quadrupole moment Q (Stone, IAEA, INDC(NDS)-0833, 2021).", "The gradients are those of the magnetic state, whose order, uneven filling of the orbitals or slight distortion can give a site a gradient or an asymmetry that the structure's symmetry forbids. Where it makes a site's atoms differ, the largest is given. An NQR line leaves out the hyperfine field of that order, which would split it.", "The remaining notes are on the crystal's structure and ground state.", "r²SCAN can give a metal moments that are too large, or that the real one lacks, and can choose the wrong order."], "caution": "Some of these results are doubtful; see the notes after them.", "values": {"sites": {"Sr": {"Vzz_1e21_V_per_m2": 0.51, "asymmetry": 0.0, "isotope": "87Sr", "quadrupole_coupling_size_MHz": 3.74, "highest_NQR_line_MHz": 0.623}, "Rh": {"Vzz_1e21_V_per_m2": 4.71, "asymmetry": 0.0}, "Cu": {"Vzz_1e21_V_per_m2": -4.59, "asymmetry": 0.82, "Vzz_axis": "at right angles to c", "isotope": "63Cu", "quadrupole_coupling_size_MHz": 24.4, "highest_NQR_line_MHz": 13.5}}}, "structure": {"cell": {"a": 6.45, "c": 5.114}, "sites": [["Sr", "2a", 0, 0, 0], ["Rh", "4d", 0, 0.5, 0.25], ["Cu", "8h", 0.3075, 0.3075, 0]], "relaxed_in": "r²SCAN", "starting_structure": "a calculated one from the Alexandria database"}, "ground_state": {"method": "r²SCAN", "program": "dft", "energy_above_hull_meV_per_atom": 86, "magnetic_order": "ferromagnetic"}, "notes_on_the_results": {"notes": ["By Löwdin's projections, Cu's d orbitals hold 9.75 electrons, and dxy + dx²−y² − (dxz + dyz)/2 − dz² is +0.05, with z along the axis of Vzz. These counts move charge from anions to cations, so they compare only between sites with like neighbours, and to about 0.03 electron. A positive imbalance makes Vzz more positive, but uneven p orbitals, which aren't counted, often outweigh it.", "At Sr and Rh, a coarser mesh of k-points may change the gradient by up to a quarter, or by 0.04 × 10²¹ V/m² where it is small.", "Where the asymmetry is near 1, Vzz's sign and axis say little.", "The remaining notes are on the crystal's structure and ground state.", "The ground state leaves out spin–orbit coupling, which is strong on Rh, and can change or remove the moments, and with them the order and any gap."]}, "run_times": {"this_property": ["r²SCAN single point with electric field gradients, 2 runs (7 atoms, spin-polarised): 35 s (13×13×13 k-mesh) and 55 s (16×16×16 k-mesh) on 16 vCPUs (AMD EPYC).", "r²SCAN single point (7 atoms, 864 k-points, spin-polarised): 61 s on 4 vCPUs (AMD EPYC).", "Together these used 28 vCPU-minutes."]}}